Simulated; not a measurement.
{"formula": "Na4Er3BiS8", "space_group": "R-3m", "property": "refractive index and optical absorption", "method": {"name": "r²SCAN by independent particles, moved to HSE06's gap, without excitons, local fields, phonons or spin–orbit coupling", "program": "Our DFT code (and our DFT code for the ground state's spin–orbit coupling)", "known_error": "We have no test with 4f electrons held in the core, and in our tests on 54 other crystals with direct gaps over 1.2 eV, it missed the refractive index measured below the gap by 3% on average."}, "notes": ["If p, d or f levels of Bi form a band edge, spin–orbit coupling mixes them, which can brighten a weak or forbidden transition, though not one that parity forbids, and can shrink the spread between polarisations. The 4f electrons of Er are held in the core, so every transition from or to them is missing, and the real crystal can absorb light below these onsets.", "The onsets share the error of HSE06's gap. In our tests on 56 compounds of Tl, Pb or Bi, HSE06 without spin–orbit coupling missed the measured gap by 0.5 eV on average, and was usually too wide.", "Coordinates of k are in the reciprocal axes of the conventional cell.", "The remaining notes are on the crystal's structure and ground state.", "Er is calculated as trivalent, with its 4f electrons held in the core, so their moment and levels are left out. Its PAW file is pslibrary's, regenerated with an added f projector that was set by agreement with VASP.", "Without spin–orbit coupling, the gap in r²SCAN of a compound of Pb, Bi or Po can be far wider than the real one, as it is in PbTe and Bi₂Te₃.", "With spin–orbit coupling a gap in r²SCAN is usually too narrow, so it needn't be nearer the real one than the gap without."], "values": {"refractive_index_at_long_wavelengths": 2.35, "electronic_permittivity": 5.54, "refractive_index_at_589_nm": 2.49, "refractive_index_at_589_nm_by_polarisation": {"across c": 2.55, "along c": 2.36}, "birefringence_at_long_wavelengths": 0.149, "birefringence_at_589_nm": 0.189, "abbe_number": 14, "onset_of_direct_absorption_at_1_per_μm_eV": 3.68, "onset_above_band_gap_eV": 0.49, "onset_of_direct_absorption_at_10_per_μm_eV": 3.97, "direct_absorption_at_589_nm_per_μm": 0, "efficiency_of_an_ideal_solar_cell_0.5_μm_thick_by_direct_absorption_percent": 0.6}, "structure": {"cell": {"a": 7.934, "c": 19.882}, "sites": [["Na", "3a", 0, 0, 0], ["Na", "9e", 0.5, 0, 0], ["Er", "9d", 0.5, 0, 0.5], ["Bi", "3b", 0, 0, 0.5], ["S", "6c", 0, 0, 0.2417], ["S", "18h", 0.1624, 0.8376, 0.0901]], "relaxed_in": "r²SCAN", "starting_structure": "a calculated one from the Alexandria database"}, "ground_state": {"method": "r²SCAN", "program": "Our DFT code, and our DFT code for spin–orbit coupling", "energy_above_hull_meV_per_atom": 2, "magnetic_order_without_4f_moments": "none"}, "notes_on_the_results": {"notes": ["Every transition is moved up by 0.47 eV, which makes the least direct gap 3.61 eV, as in HSE06. The band gap in HSE06 is 3.20 eV, and without phonons nothing is absorbed between the two. The calculated cell is nearly 4 copies of a smaller one, whose bands it folds together, so the least direct gap here may be an indirect gap of that smaller cell.", "The transition across r²SCAN's least direct gap, at the zone-boundary point k = (0, 0.5, 1) in this cell's folded zone, is weak: its Kane energy 2|p|²/m is 0.03 eV, as a mean over polarisations (0.04 across c and 0.02 along c). The first transition at that point whose mean Kane energy is 1 eV or more lies 0.58 eV higher.", "Some polarisation reaches 1 per μm at 3.65 eV, and at 3.89 eV all of them do, a spread of 0.24 eV. By axis, it is first reached at 3.65 eV across c and 3.89 eV along c.", "Up to 11 eV, the mean ε₂, smoothed by 0.1 eV, has peaks of 11 at 4.8 eV and 7.6 at 7.4 eV.", "The mean indices, the absorption, its onsets and the efficiency are from n and k averaged over the three principal polarisations, whose permittivities are the eigenvalues of the complex tensor. The electronic permittivity is the mean of those eigenvalues in the static limit, and so needn't be the mean index squared.", "Sunlight (AM1.5G) offers 1.1 mA/cm² above the band gap of 3.20 eV, of which a film 500 nm thick on a mirror, with no reflection at its front, absorbs 0.2 by direct transitions. With only the radiative loss of a perfect absorber with that gap, a film's efficiency would be 0.6%.", "Spin–orbit coupling, which is left out, narrows the band gap by an estimated 0.27 eV, and may move the onsets by as much. That estimate is from r²SCAN's gaps with and without the coupling, in our DFT code.", "The remaining notes are on the crystal's structure and ground state.", "The earlier builds can't add it with PAW files that hold 4f electrons in the core. The two runs' gaps are 2.47 eV with the coupling and 2.74 eV without it, and the gap that is given adds that change to the ground state's own."]}, "run_times": {"this_property": ["Our DFT code, HSE06 single point with band energies (16 atoms, 3×3×3 k-mesh, bands at 4 k-points): 2.8 min on 16 vCPUs (Intel Xeon).", "Our DFT code, r²SCAN single point with independent-particle optics (16 atoms, 4×4×4 k-mesh, 149 bands, k·p interpolation between the k-points): 2.0 min on 4 vCPUs (Intel Xeon).", "Our DFT code, r²SCAN single point with independent-particle optics (16 atoms, 4×4×4 k-mesh, 1 k-point for the optics, 46 empty bands): 35 s on 4 vCPUs (Intel Xeon).", "Together these used 55 vCPU-minutes."]}}